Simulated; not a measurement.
{"formula": "Ca4CoNi2C5", "space_group": "C2/m", "property": "relaxed structure and formation energy", "method": {"name": "r²SCAN", "program": "dft", "known_error": "On alloys and other crystals with few anions or none in our tests, it missed measured formation enthalpies by 0.05 eV per atom and volumes by 1.5% on average. Its competing phases and elements may have used one too. Put on one zero, their energies agreed within 0.13 meV per atom in nine of ten, but about one magnetic run in fifty ended in another state."}, "notes": ["A learned potential took the relaxation's first steps, and DFT finished it. No distortion of lower symmetry was looked for, except any that an order of spins or orbitals brings, so the crystal may be unstable against one.", "The hull is built from a list of measured and predicted phases of these elements, in the same method. Most of those were relaxed by a learned potential and then loosely by DFT, which in a few left the potential's cell as it was.", "In our tests the cohesive energies of 22 transition metals missed by 0.4 eV per atom on average, and a compound carries its elements' errors in proportion.", "A label such as Ca1 counts that element's sites, in the structure's order.", "Our list of phases has no other structure of this formula, so none was compared.", "r²SCAN puts the magnetic metals Cr, Fe and Co too low in energy beside many of their compounds, so one that has been made can seem unstable, most of all where that element is among its competing phases. In our tests, the formation energies of CoSb, Co₂P, Zr₂Co, HfCo₂, FeGe, FeSi and Cr₃Si lay about 0.1 to 0.2 eV per atom above measured ones, but those of Pt's alloys with Cr or Fe (CrPt₃, FePt, FePt₃ and Fe₃Pt) lay about as far below.", "Its gap is called direct or indirect in the zone of the magnetic cell, which is twice as large as the crystal's primitive cell and folds its bands.", "In an intermetallic compound, boride, carbide or silicide of a transition metal, the gap in r²SCAN can be too wide as well as too narrow.", "r²SCAN can choose the wrong magnetic order, or give one to a crystal that really has none."], "structure": {"cell": {"a": 11.069, "b": 3.768, "c": 9.736, "beta": 112.78}, "sites": [["Ca", "4i", 0.0999, 0, 0.3977], ["Ca", "4i", 0.2542, 0, 0.8361], ["Co", "2a", 0, 0, 0], ["Ni", "4i", 0.4581, 0, 0.1632], ["C", "2b", 0, 0.5, 0], ["C", "4i", 0.3269, 0, 0.3883], ["C", "4i", 0.3977, 0, 0.3094]], "relaxed_in": "r²SCAN", "before_relaxation": {"source": "a calculated one, made by putting other elements into a structure from the Materials Project or the Crystallography Open Database and relaxing it with the learned potential PET-OMat", "space_group": "C2/m", "cell": {"a": 11.143, "b": 3.738, "c": 9.804, "beta": 112.72}, "sites": [["Ca", "4i", 0.1017, 0, 0.3988], ["Ca", "4i", 0.2577, 0, 0.8387], ["Co", "2a", 0, 0, 0], ["Ni", "4i", 0.4594, 0, 0.1645], ["C", "2b", 0, 0.5, 0], ["C", "4i", 0.3269, 0, 0.3891], ["C", "4i", 0.3982, 0, 0.311]]}}, "values": {"formation_energy_eV_per_atom": -0.229, "energy_above_hull_meV_per_atom": 12, "cohesive_energy_eV_per_atom": 5.27, "band_gap_eV": 0.33, "gap_is_direct": false, "least_direct_gap_eV": 0.36, "density_g_per_cm3": 3.52, "volume_Å3_per_atom": 15.6, "magnetic_order": "antiferromagnetic", "kind_of_order_is_decided_in_this_method": true, "net_moment_μB_per_formula_unit": 0.0, "dimensions_of_bonding": 3, "is_polar": false, "nearest_neighbours_Å": {"C–C": 1.29, "Ni–C": 1.79, "Co–C": 1.88, "Ca–C": 2.55}, "neighbours": {"Ca1": "5 C (1 at 2.55, 2 at 2.69 and 2 at 2.79 Å) [2 more C at 3.41 Å]", "Ca2": "5 C (2 at 2.56, 1 at 2.57 and 2 at 2.76 Å)", "Co": "2 C at 1.88 Å (180° apart) and 4 Ni at 2.62 Å", "Ni": "2 C at 1.79 and 1.82 Å (173° apart) and 2 Co at 2.62 Å", "C1": "2 Ni at 1.82 Å, 2 Co at 1.88 Å and 2 Ca at 2.57 Å", "C2": "1 C at 1.29 Å and 5 Ca (1 at 2.55, 2 at 2.69 and 2 at 2.76 Å)", "C3": "1 C at 1.29 Å, 1 Ni at 1.79 Å (C–C–Ni 166°) and 4 Ca (2 at 2.56 and 2 at 2.79 Å)"}, "shortest_distances_of_other_pairs_Å": {"Ca–Ni": 2.91, "Ca–Co": 3.18, "Ca–Ca": 3.5, "Ni–Ni": 3.64, "Co–Co": 3.77}, "lowest_mixture_of_other_formulas": [{"formula": "Ca4Ni3C5", "space_group": "C2/m", "share_of_atoms": 0.667, "formation_energy_eV_per_atom": -0.264, "structure_is_from": "the Materials Project"}, {"formula": "Ca2C3", "space_group": "C2/m", "share_of_atoms": 0.232, "formation_energy_eV_per_atom": -0.28, "structure_is_from": "our own calculations"}, {"formula": "Co", "share_of_atoms": 0.083}, {"formula": "Ca", "share_of_atoms": 0.018}], "energy_above_that_mixture_meV_per_atom": 12}, "notes_on_the_results": {"notes": ["Through its 5 C, Ca1 shares edges with 6 Ca, and corners with 6 Ca (Ca–C–Ca 90 to 178°). Through its 5 C, Ca2 shares edges with 4 Ca, and corners with 7 Ca (Ca–C–Ca 90 to 180°). That count leaves out Co and Ni.", "The formation energy is relative to fcc Ca, ferromagnetic fcc Co (lower in r²SCAN than its usual form), ferromagnetic fcc Ni and graphite."]}, "run_times": {"relaxation_and_ground_state": ["The learned potential PET-OMat, first guess at the structure, which DFT may not use (12 atoms): 8 s on 4 vCPUs (Intel Xeon).", "r²SCAN single point (12 atoms, 48 k-points, spin-polarised): 16 s on 4 vCPUs (AMD EPYC).", "r²SCAN single point, 10 runs: from 7 s (12 atoms, 288 k-points, light settings) to 49 s (24 atoms, 144 k-points, spin-polarised, light settings) on 16 vCPUs (AMD EPYC), summing to 4.6 min.", "r²SCAN relaxation, 2 runs (spin-polarised): 29 s (12 atoms, 200 k-points, 6 steps) and 33 s (24 atoms, 60 k-points, 5 steps) on 16 vCPUs (AMD EPYC).", "r²SCAN single point with band energies, 3 runs (24 atoms, 120 k-points, spin-polarised): from 61 s (bands at 92 k-points) to 1.9 min (bands at 216 k-points) on 16 vCPUs (AMD EPYC), summing to 4.2 min.", "Together these used 2.6 vCPU-hours."]}}